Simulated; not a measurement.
{"material": "amorphous Si₇₇B₂₃ oxynitride with 50% N", "family": "silicate glasses and oxynitrides", "design": {"base": "Si", "second": "B", "second_percent": 23, "third": null, "third_percent": 0, "fourth": null, "fourth_percent": 0, "nitrogen": 50}, "nominal_atomic_percent": {"B": 9.17, "N": 30.06, "O": 30.06, "Si": 30.7}, "method": "The learned potential PET-MAD-S 1.6 cooled 6 melts of about 101 atoms (starting temperature 4000 to 4400 K) at 110 to 120 K/ps, with its pressure corrected to DFT's, to 45% of their starting temperature, and then to 300 K in a few ps. r²SCAN+rVV10 then relaxed each glass's atoms and volume at 0 K. Springs kept the hot anions from pairing. So fast a quench leaves more disorder than a real glass has, and the composition may really crystallise or unmix. VASP then calculated the cells in r²SCAN+rVV10 at one k-point, without spin. A learned potential proposes how the ions follow a strain or a field, and directions in which it slides are pinned. That can leave one cell's modulus a fifth too high. The moduli are Voigt's averages, an upper bound. Neighbours are counted within 1.32 times the cation's usual distance to its three nearest anions, and their means are over the cations. The mean bond length averages each kind of bond's median. The formation energy is from the elements' crystals and molecules, with no correction. The electrons' responses are plain r²SCAN's. The spectrum is of independent electrons on a finer mesh, with the empty bands raised by HSE06's shift. Tauc's line is fitted where α is 30,000 to 200,000 per cm, and no gap is given where it ends well below the cells' lowest transitions. The index is at 633 nm, from ε∞ in a finite field, with that spectrum's dispersion.", "check_against_measurements": {"summary": "Against measurements on dense films and bulk glasses of oxides and oxynitrides, this method's mean error, and its root-mean-square error in a change, were: density 1% low and 5% (45 cases); Young's modulus 18% low and 21% (29 cases); index 1% high and 3% (34 cases); dielectric constant κ 3% low and 37% (76 cases); Tauc gap 13% low and 23% (31 cases, and 1 with no value). Over amorphous materials of all sorts, they were 1% high and 2% for 50 bond lengths, and 1% high and 13% for 53 coordination numbers. No formation energy or thermal conductivity was compared.", "properties": {"density": {"bar": "met", "least_change_taken_as_resolved": "12%"}, "Young's modulus": {"bar": "missed, with an error in a change of 21% (23% among films), against a bar of 11% and 64% for predicting no change", "least_change_taken_as_resolved": "26%"}, "refractive index": {"bar": "missed, with an error in a change of 4.1% among films, against a bar of 3.5% and 19% for predicting no change", "least_change_taken_as_resolved": "7%"}, "dielectric constant κ": {"bar": "missed, with an error in a change of 37% (45% among films), against a bar of 15% and 90% for predicting no change", "least_change_taken_as_resolved": "57%"}, "Tauc gap": {"bar": "missed, with an error in a change of 23%, against a bar of 9% and 39% for predicting no change", "least_change_taken_as_resolved": "26%"}, "mean bond length": {"bar": "missed, with an error in a change of 2.7% among films, against a bar of 2% and 22% for predicting no change", "least_change_taken_as_resolved": "4%"}, "mean coordination number": {"bar": "missed, with an error in a change of 13% (15% among films), against a bar of 10% and 69% for predicting no change", "least_change_taken_as_resolved": "17%"}}}, "caution": "Some of these results are doubtful; see the notes after them.", "density_g_per_cm3": {"mean": 2.568, "standard_error": 0.047, "cells": 6}, "youngs_modulus_gpa": {"mean": 136.444, "standard_error": 5.493, "cells": 6}, "refractive_index": {"mean": 1.736, "standard_error": 0.018, "cells": 4}, "static_dielectric_constant": {"mean": 5.71, "standard_error": 0.256, "cells": 4}, "tauc_gap_ev": {"mean": 5.029, "standard_error": 0.196, "cells": 4}, "mean_coordination": {"mean": 3.731, "standard_error": 0.008, "cells": 6}, "mean_bond_length_angstrom": {"mean": 1.644, "standard_error": 0.002, "cells": 6}, "formation_energy_ev_per_atom": {"mean": -1.823, "standard_error": 0.007, "cells": 6}, "neighbours": {"B": {"N": {"number": 1.839, "median_distance_angstrom": 1.451}, "O": {"number": 1.018, "median_distance_angstrom": 1.368}}, "N": {"B": {"number": 0.566, "median_distance_angstrom": 1.451}, "Si": {"number": 2.346, "median_distance_angstrom": 1.735}}, "O": {"B": {"number": 0.311, "median_distance_angstrom": 1.368}, "Si": {"number": 1.727, "median_distance_angstrom": 1.634}}, "Si": {"N": {"number": 2.296, "median_distance_angstrom": 1.735}, "O": {"number": 1.699, "median_distance_angstrom": 1.634}}}, "spectrum": {"note": "Near and below the gap it includes the defect states that so fast a quench leaves.", "photon_energy_ev": [4.0, 4.5, 5.0, 5.5, 6.0, 6.5, 7.0, 7.5, 8.0], "epsilon_2": [0.01, 0.019, 0.09, 0.143, 0.245, 0.528, 0.879, 1.301, 1.622]}, "notes_on_the_results": {"known_limit": "Over the 6 cells of amorphous Si₇₇B₂₃ oxynitride with 50% N, 8 of the 56 B atoms have only two neighbours. The learned potential's fast quench often leaves such atoms, so boron's coordination here, and the properties that depend on it, needn't be a real glass's.", "remarks": ["HSE06's highest filled and lowest empty levels at Γ, which may be a defect's, lie 3.80, 5.00, 3.79, 4.18 eV apart in the cells. It puts the six levels on each side of the gap 0.94 eV further apart, on average, than r²SCAN does.", "Tauc's line is fitted to the cells' mean r²SCAN spectrum of independent electrons, raised by that much, where α is 30,000 to 200,000 cm⁻¹. α first reaches 10,000 cm⁻¹ at 4.70 eV and 100,000 cm⁻¹ at 6.65 eV.", "The cells' own indices are 1.751, 1.684, 1.762, 1.748, and those cells' mean density is 2.523 g/cm³."]}, "run_times": ["melt and quench on the learned potential PET-MAD-S 1.6, 6 runs (98 to 103 atoms): 6,803 to 7,421 s each on 4 vCPUs (AMD EPYC).", "r²SCAN+rVV10 relaxation in VASP, 6 runs (98 to 103 atoms): 209 to 447 s each on 16 vCPUs (AMD EPYC, Intel Xeon).", "r²SCAN response to a field in VASP, 4 runs (98 to 103 atoms): 685 to 1,490 s each on 16 vCPUs (AMD EPYC, Intel Xeon).", "r²SCAN+rVV10 force constants in VASP, 4 runs (98 to 103 atoms): 394 to 706 s each on 16 vCPUs (AMD EPYC, Intel Xeon).", "r²SCAN+rVV10 elastic constants in VASP, 6 runs (98 to 103 atoms): 473 to 1,357 s each on 16 vCPUs (AMD EPYC, Intel Xeon).", "HSE06 levels in VASP, 4 runs (98 to 103 atoms): 75 to 123 s each on 16 vCPUs (AMD EPYC, Intel Xeon).", "r²SCAN optical spectrum in VASP, 4 runs (98 to 103 atoms): 308 to 518 s each on 16 vCPUs (Intel Xeon)."]}